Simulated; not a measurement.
{"formula": "CdGa4As4Se", "space_group": "R3m", "property": "point defect", "of": {"defect": "N on Se's site"}, "method": {"name": "HSE06 supercell at one k-point, with the atoms held where r²SCAN left them after a search in PBEsol, and corrected for its size", "program": "VASP 6.6.1, with our DFT code for the band gap and the permittivities, and pydefect 0.10.1 for the correction"}, "notes": ["Charges from +1 to −1 were calculated, in a supercell of 70 atoms whose images lie 10.7 Å apart. There, at one mean-value k-point, away from Γ, VASP relaxed ten defect structures with PBEsol, and then, with r²SCAN, the best at each charge that the defect held. A relaxation stops, often at its first step in the second functional, once it is predicted to gain under 4 meV more in the first or 8 meV in the second, and that gain is counted. One that runs out of steps may have up to 50 meV left. The size correction (after Kumagai and Oba) uses a static permittivity of 13.3 to 13.4 by axis.", "Only the nearest neighbours are listed, so longer bonds may be left out.", "A shallow level's depth isn't the hybrid's own, since the model takes its mass and permittivity from the study in r²SCAN."], "caution": "Some of these results are doubtful; see the notes after them.", "structure": {"cell": {"a": 4.042, "c": 50.452}, "sites": [["Cd", "3a", 0, 0, 0], ["Ga", "3a", 0, 0, 0.1964], ["Ga", "3a", 0, 0, 0.4004], ["Ga", "3a", 0, 0, 0.5941], ["Ga", "3a", 0, 0, 0.7984], ["As", "3a", 0, 0, 0.0513], ["As", "3a", 0, 0, 0.2453], ["As", "3a", 0, 0, 0.4493], ["As", "3a", 0, 0, 0.8473], ["Se", "3a", 0, 0, 0.6422]], "relaxed_in": "r²SCAN", "starting_structure": "a calculated one from the Materials Project"}, "values": {"host_band_gap_eV": 1.11, "stable_charges": [0, -1], "transition_levels": [{"charges": "0/-1", "above_valence_band_eV": 0.04, "below_conduction_band_eV": 1.07, "kind": "shallow acceptor"}]}, "ground_state": {"method": "r²SCAN", "program": "our DFT code", "energy_above_hull_meV_per_atom": 24, "magnetic_order": "none"}, "notes_on_the_results": {"notes": ["VASP then ran HSE06 on two of the defect's structures and on the perfect cell, with the atoms held. Those are the states that were stable in r²SCAN or might become so, and the hybrid hasn't tested any other charge. The valence-band top is the perfect cell's highest level, moved by r²SCAN's step from its k-point to the true top, and the gap of 1.1 eV is HSE06's by our DFT code.", "As the Fermi level rises through the gap, the defect's charge goes from 0 to −1. (0/−1) is shallow: no deeper state of its hole was found, and a hydrogen-like model with a calculated band mass of 0.47 free-electron masses binds it by roughly 0.036 eV. No positive state was found to be stable in the gap.", "Counting from the valence-band top, the study from r²SCAN's energies, in the same gap, has (0/−1) shallow, about 0.036 eV from the valence-band top by a hydrogen-like model.", "At a charge of −1, it has 1 Ga at 1.90 Å and 3 Cd at 2.21 Å, where Se had 1 Ga at 2.43 Å and 3 Cd at 2.64 Å.", "In HSE06 some of the charge is in a band at a charge of 0, so that state is left out.", "These further numbers aren't settled. A state at a charge of 0 isn't counted, since some of the charge is in a band. If it is counted, then by HSE06's own states, at 0 and −1, (0/−1) lies 0.03 eV above the valence-band top. The energy of so spread a hole depends on the cell. At its one k-point, the perfect crystal's highest filled level lies 0.19 eV below the valence-band top, and the hole gains up to 0.08 eV by exchange with itself.", "The remaining notes are on the crystal's structure and ground state.", "At its size, the gap in r²SCAN is typically 20 to 40% too narrow, by our tests, and can be under half the real one."], "on_the_method": {"known_error": "Only two deep acceptors' levels were checked, which were 0.06 and 0.13 eV deeper than measured."}}, "run_times": {"this_property": ["Our DFT code, r²SCAN single point (10 atoms, 49 k-points): 10 s on 4 vCPUs (AMD EPYC).", "Our DFT code, HSE06 single point with band energies (10 atoms, 100 k-points, bands at 1 k-point): 60 min on 16 vCPUs (AMD EPYC).", "Our DFT code, r²SCAN single point with band energies (10 atoms, 100 k-points, bands at 4 k-points): 12 s on 4 vCPUs (AMD EPYC).", "Our DFT code, r²SCAN DFPT Γ-point phonons, permittivity and Born charges with their ground state (10 atoms, 196 k-points, further k-points of its own for the field's response): 2.5 min on 16 vCPUs (AMD EPYC).", "pydefect, finite-size charge corrections, 10 runs: 2 to 3 s each on 4 vCPUs (AMD EPYC), summing to 26 s.", "Its runs, timed or not, include those on the perfect crystal, and the semilocal search for the defect's structures."]}}